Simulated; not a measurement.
{"series": "The resistance of grain boundaries in TiN (rock salt): the misorientation of the (111) twin, on other planes through [1-10]", "what_changes": "the plane's inclination to (111). A member keeps its usual name, which may be another description of the same boundary.", "about": "These values are gathered from the members' own records, and the series may have further members that aren't given here. A pair of members is compared in the methods that have both. The methods disagree on it if two put it in opposite orders, each by more than any stated margin, and it's otherwise too close to tell if one is within that margin. Signs are counted likewise. A percentage is null where the mean size is within the margin. Agreement between methods doesn't show that they're right.", "quantities": [{"quantity": "the specific resistance at 300 K, in fΩ m²", "methods_and_checks": ["Landauer transmission from plane-wave DFT, in r²SCAN, PBEsol and LAK (the meta-GGA of Lebeda, Aschebrock and Kümmel), across one flat, ordered boundary that r²SCAN relaxed from potentials' proposals. The resistance leaves out the perfect crystals' ballistic one. We found no usable measurement of the resistance of a boundary or fault in such a compound. On elemental metals' clean boundaries this method missed its lab check, as in earlier studies, since real polycrystals resisted up to several times as much."], "members": [{"member": "Σ3 (111)[1-10] symmetric tilt boundary, at 0.0°", "r²SCAN": 0.534, "PBEsol": 0.498, "LAK": 0.552}, {"member": "Σ3 (441)/(225)[1-10] asymmetric tilt boundary, at 25.2°", "note": "In the transmission's longer slab r²SCAN leaves a force of 0.24 eV/Å on a relaxed atom.", "r²SCAN": 1.11, "PBEsol": 1.06, "LAK": 1.14}, {"member": "Σ3 (771)/(113)[1-10] asymmetric tilt boundary, at 29.5°", "note": "In the transmission's longer slab r²SCAN leaves a force of 0.32 eV/Å on a relaxed atom.", "r²SCAN": 1.26, "PBEsol": 1.21, "LAK": 1.29}, {"member": "Σ3 (110)/(114)[1-10] asymmetric tilt boundary, at 35.3°", "note": "In the transmission's longer slab r²SCAN leaves a force of 0.20 eV/Å on a relaxed atom.", "r²SCAN": 1.46, "PBEsol": 1.41, "LAK": 1.5}, {"member": "Σ3 (55-1)/(117)[1-10] asymmetric tilt boundary, at 43.3°", "note": "Few or none of the search's random starts led straight to this form, so a lower one may well exist. In the transmission's longer slab r²SCAN leaves a force of 0.21 eV/Å on a relaxed atom.", "r²SCAN": 1.61, "PBEsol": 1.58, "LAK": 1.63}, {"member": "Σ3 (22-1)/(001)[1-10] asymmetric tilt boundary, at 54.7°", "note": "In the transmission's longer slab r²SCAN leaves a force of 0.19 eV/Å on a relaxed atom.", "r²SCAN": 1.57, "PBEsol": 1.58, "LAK": 1.57}, {"member": "Σ3 (77-5)/(-1 -1 11)[1-10] asymmetric tilt boundary, at 62.1°", "note": "In the transmission's longer slab r²SCAN leaves a force of 0.17 eV/Å on a relaxed atom.", "r²SCAN": 1.96, "PBEsol": 1.94, "LAK": 1.97}, {"member": "Σ3 (11-1)/(-1-15)[1-10] asymmetric tilt boundary, at 70.5°", "note": "Few or none of the search's random starts led straight to this form, so a lower one may well exist. In the transmission's longer slab r²SCAN leaves a force of 0.18 eV/Å on a relaxed atom.", "r²SCAN": 1.83, "PBEsol": 1.83, "LAK": 1.83}, {"member": "Σ3 (55-7)/(-1-13)[1-10] asymmetric tilt boundary, at 80.0°", "note": "In the transmission's longer slab r²SCAN leaves a force of 0.16 eV/Å on a relaxed atom.", "r²SCAN": 1.31, "PBEsol": 1.29, "LAK": 1.32}, {"member": "Σ3 (112)[1-10] symmetric tilt boundary, at 90.0°", "r²SCAN": 1.27, "PBEsol": 1.27, "LAK": 1.28}], "agreement": {"margin": 0.02, "all methods": {"on_each_member's_sign": {"agree": 10, "disagree": 0}, "on_each_pair's_order": {"agree": 42, "disagree": 0, "too_close_to_tell": 3}}, "PBEsol against r²SCAN": {"on_each_member's_sign": {"agree": 10, "disagree": 0}, "on_each_pair's_order": {"agree": 42, "disagree": 0, "too_close_to_tell": 3}, "mean_difference": -0.0246, "mean_absolute_difference_as_percent_of_the_mean_size": 1.9, "mean_absolute_difference_in_changes_between_members_as_percent_of_their_mean_size": 5.8}, "LAK against r²SCAN": {"on_each_member's_sign": {"agree": 10, "disagree": 0}, "on_each_pair's_order": {"agree": 44, "disagree": 0, "too_close_to_tell": 1}, "mean_difference": 0.0168, "mean_absolute_difference_as_percent_of_the_mean_size": 1.2, "mean_absolute_difference_in_changes_between_members_as_percent_of_their_mean_size": 3.4}}}]}